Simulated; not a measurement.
{"step": "CH2CHCHCH2* → CH2CHCCH2* + H*", "face": "Ir(211)", "about": "Part of a network of reactions for the thermal atomic layer deposition of Ir on itself. The slab was cut from the crystal at rev-vdW-DF2's lattice (a = 3.859 Å), and is 8.5 Å thick, with its lowest 50% of atoms held. It has (111) terraces three atoms wide, between (100) steps. In rev-vdW-DF2's tests of this slab with Cl, CO and an adatom, a finer k-mesh than the energies' moved an energy of adsorption by up to 0.008 eV (0.4%), a wider cell (where the site was the same) by 0.009 eV (0.5%), and more held layers by 0.02 eV (1.2%), where the percentages are of those energies' mean size.", "method": "Plane-wave PAW DFT in our DFT code. rev-vdW-DF2 made the structures and vibrations, from starts that learned potentials proposed, and r²SCAN+rVV10, optB88-vdW and RPBE are single points on those structures. optB88-vdW is close kin to rev-vdW-DF2, so their agreement shows little, and RPBE has no dispersion, so it binds large fragments too weakly. A star marks what is adsorbed. Each fragment is alone in its cell on a clean face, where a film that grows is crowded and rough. Energies are electronic, with no zero-point energy unless they say so. The slab is Ir72, with its lowest 36 atoms held, in a cell of 1.09 nm² by 25 Å, with a dipole correction. Its k-mesh is 2×2 shifted for structures and 3×3 shifted for energies, which are extrapolated from a Gaussian smearing of 0.2 eV. Each energy had a search for lower electronic states. rev-vdW-DF2's also tested for a magnet, and the other methods have spin only where it found one. Wavenumbers are with the slab held still, so by the reduced mass the stretch of a bond to one of its atoms is too low, by up to about half where that atom is much the lighter. Reactants and products are each at their lowest found, and apart, from runs that aren't among those timed here. Free molecules and solids were relaxed in rev-vdW-DF2 too, in cells and meshes of their own, and each method has one cutoff for them and the slab. Atoms count as bonded within 1.22 times the sum of their covalent radii plus 0.1 Å, and hollows of different stacking aren't told apart.", "search": "The learned potential PET-MAD began 18 scans and 40 guesses with the bonds half made, and refined the lowest, which it also tried at 24 other places. Another learned potential climbed from 32 copies of the lowest tops. DFT tried 2 of the lowest paths, and a lower one may exist. Moves between sites and conformers are taken to be faster than the step. One calculator jumped between all these structures, which is the likely cause of any warning on its trajectory's energy.", "known_errors": ["Against 15 barriers of small molecules on Ru, Rh, Ir and NiAl, derived from measurements (three are those of functionals that match molecular beams, one of them RPBE), the mean absolute error was 0.41 eV (46% of the mean size) in rev-vdW-DF2, 0.50 (55%) in r²SCAN+rVV10, 0.35 (39%) in optB88-vdW and 0.16 (18%) in RPBE. On average rev-vdW-DF2 put the 7 from the gas 0.56 eV (77%) too low, the 5 splittings on the surface 0.29 eV (31%) too low and the 3 recombinations 0.28 eV (22%) too high. In rev-vdW-DF2, 29 differences between them of over 0.2 eV (0.87 on average) were 58% off, and 86% had the right sign. So rev-vdW-DF2 missed our pass mark (0.2 eV and 25%, with differences under 50% off and 85% right in sign). RPBE met it. Trends between faces are barely tested. No measured case had a halogen, a precursor or a large ligand, or was on Mo or a silicide.", "A random 162 steps were searched again on PET-MAD alone, about three times as hard and from another seed. In rev-vdW-DF2 its top was over 0.1 eV lower (about 14% of a typical barrier) in 24, and that much higher in 11. Only 10 of the lower ones were converged saddles that lead to the products, and those were at most 0.5 eV lower.", "As a test of the program alone, VASP made r²SCAN+rVV10 single points on the same structures for 1099 steps of smaller fragments without spin. Its barriers differed from our DFT code's by a mean 0.004 eV (0.6% of their mean size), and by at most 0.03."], "outcome": "The top is a saddle that was converged on DFT's forces, with a negative curvature along its mode. DFT relaxations from its two sides gave the structures before and after it. Those could stop at 0.05 eV/Å, so either may be a shelf and no true minimum.", "top_above_the_reactants_eV": {"rev-vdW-DF2": 0.84, "r²SCAN+rVV10": 0.78, "optB88-vdW": 0.93, "RPBE": 1.0, "range": "0.22 eV, 25% of their mean size (0.15 eV without RPBE)"}, "top_above_the_free_molecule_eV": {"rev-vdW-DF2": -2.54, "r²SCAN+rVV10": -3.02, "optB88-vdW": -2.33, "RPBE": -1.25, "range": "1.77 eV, 77% of their mean size (0.69 eV without RPBE)", "signs": "agree"}, "reaction_energy_eV": {"rev-vdW-DF2": 0.2, "r²SCAN+rVV10": 0.1, "optB88-vdW": 0.28, "RPBE": 0.36, "range": "0.26 eV, 111% of their mean size (0.18 eV without RPBE)", "signs": "agree"}, "rates": {"about": "By transition-state theory, at kT/h over the highest in free energy of the top and the two sides, with no tunnelling, diffusion or count of equivalent paths. Where two fragments meet, a constant is per site, and is to be multiplied by both coverages. The adsorbate's atoms vibrate harmonically on a rigid slab, with imaginary modes and those under 50 cm⁻¹ raised to that, which understates the entropy of what is loosely bound.", "°C": [200, 300, 400], "forward": {"rev-vdW-DF2_zero_point_change_to_the_top_eV": -0.12, "rev-vdW-DF2_prefactor_over_the_top_at_300_°C_per_s": "3.2e+12", "log10_rate_constant_per_s": {"rev-vdW-DF2": [4.8, 6.2, 7.2], "r²SCAN+rVV10": [5.4, 6.7, 7.6], "optB88-vdW": [3.8, 5.4, 6.5], "RPBE": [3.1, 4.8, 6.0], "range": [2.3, 1.9, 1.6], "range_without_RPBE": [1.6, 1.3, 1.1]}}, "backward": {"rev-vdW-DF2_zero_point_change_to_the_top_eV": -0.01, "rev-vdW-DF2_prefactor_over_the_top_at_300_°C_per_s": "8.4e+12", "log10_rate_constant_per_s": {"rev-vdW-DF2": [6.3, 7.5, 8.3], "r²SCAN+rVV10": [5.8, 7.1, 8.0], "optB88-vdW": [6.1, 7.3, 8.2], "RPBE": [6.2, 7.4, 8.3], "range": [0.5, 0.4, 0.3], "range_without_RPBE": [0.5, 0.4, 0.3]}}, "from_the_gas": {"about": "Of an ideal gas that is trapped at every collision, and then either leaves or takes this step, on 15 sites a nm².", "collisions_per_site_and_s_at_10_Pa": [11000.0, 10000.0, 9200.0], "log10_chance_per_collision": {"rev-vdW-DF2": [0.0, 0.0, 0.0], "r²SCAN+rVV10": [0.0, 0.0, 0.0], "optB88-vdW": [0.0, 0.0, 0.0], "RPBE": [0.0, 0.0, 0.0], "range": [0.0, 0.0, 0.0], "range_without_RPBE": [0.0, 0.0, 0.0]}}}, "in_rev-vdW-DF2": {"apart": {"CH2CHCHCH2*": "C to 1 Ir (×4)", "CH2CHCCH2*": "C to 1 Ir (×3); C to 2 Ir", "H*": "H to 2 Ir"}, "along_the_path": {"before": {"eV_against_the_top_on_the_structures_mesh": -0.11, "parting_C4–H5_Å": 1.16, "bonded": "C to 1 Ir (×3); C to 2 Ir"}, "top": {"eV_against_the_top_on_the_structures_mesh": 0.0, "parting_C4–H5_Å": 1.46, "bonded": "C to 1 Ir (×3); C to 2 Ir; H to 1 Ir"}, "after": {"eV_against_the_top_on_the_structures_mesh": -0.62, "parting_C4–H5_Å": 2.92, "bonded": "C to 1 Ir (×3); C to 2 Ir; H to 2 Ir"}}, "at_the_top": {"bonds_to_the_slab_Å": {"C1–Ir(s)": [2.15], "C4–Ir(s)": [2.11, 2.33], "H5–Ir(s)": [1.7], "C6–Ir(s)": [2.17], "C8–Ir(s)": [2.17]}, "own_bonds_Å": {"C1–C4": 1.47, "C4–C6": 1.44, "C6–C8": 1.43}, "bader_charge_e": -0.17, "bader_charges_e": {"C1": -0.09, "C4": -0.18, "C6": -0.08, "C8": -0.09}, "work_function_eV": {"clean": 5.53, "with_it": 4.8}, "d_band_centre_of_the_bonded_atoms_when_clean_eV": -2.03, "largest_move_of_a_slab_atom_Å": 0.17, "wavenumbers_cm-1": "735i 112 152 221 324 358 447 475 518 584 611 730 761 870 883 944 986 1007 1099 1168 1206 1372 1403 1435 1824 2966 3021 3046 3061 3115", "structure_Å": "C1 0.00 0.00 1.49; H2 0.45 -0.96 1.75; H3 -0.99 0.14 1.95; C4 0.89 1.17 1.57; H5 2.31 0.96 1.80; C6 0.46 2.39 2.20; H7 -0.46 2.37 2.79; C8 1.14 3.61 1.91; H9 2.22 3.61 1.75; H10 0.73 4.54 2.30; Ir(s) -0.10 0.15 -0.65; Ir(s) 2.40 0.96 0.11; Ir(s) 0.24 2.85 0.09"}}, "notes": ["No barrier was sought between the gas and its adsorbed state."], "run_times": ["a search for a fragment's poses with the learned potential PET-MAD (82 atoms): 468 s on 16 vCPUs (Intel Xeon).", "a search for a step's saddles with the learned potential PET-MAD (82 atoms): 652 s on 16 vCPUs (AMD EPYC).", "rev-vdW-DF2 search for a saddle and its ends in our DFT code, with the learned potential PET-MAD choosing the steps (82 atoms): 914 s on 16 vCPUs (AMD EPYC).", "rev-vdW-DF2 relaxation of a slab in our DFT code (72 atoms): 37 s on 16 vCPUs (AMD EPYC).", "rev-vdW-DF2 single point on a slab in our DFT code, with a search for lower electronic states, 3 runs (72 to 82 atoms): 23 to 385 s each on 16 vCPUs (AMD EPYC).", "r²SCAN+rVV10 single point on a slab in our DFT code, with a search for lower electronic states, 2 runs (72 to 82 atoms): 120 to 545 s each on 16 vCPUs (AMD EPYC, Intel Xeon).", "optB88-vdW single point on a slab in our DFT code, with a search for lower electronic states, 2 runs (72 to 82 atoms): 48 to 135 s each on 16 vCPUs (AMD EPYC, Intel Xeon).", "RPBE single point on a slab in our DFT code, with a search for lower electronic states, 2 runs (72 to 82 atoms): 37 to 197 s each on 16 vCPUs (AMD EPYC, Intel Xeon).", "searches for saddles and their ends with a learned potential, and not DFT (82 atoms): 18 s on one shared H100.", "rev-vdW-DF2 force constants of an adsorbate by finite differences in our DFT code, 2 runs (82 atoms): 513 to 700 s each on 16 vCPUs (AMD EPYC, Intel Xeon)."]}